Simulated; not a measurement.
{"title": "Selective deposition: binding and first reactions of GeH₄ [germane] on Si₀.₅Ge₀.₅(100)-(2×1), with one Cl on each dimer atom", "notation": "A star marks what is bound to the surface.", "series": [{"series": "Selective deposition: GeH₄ [germane] on each surface", "what_changes": "the surface"}, {"series": "Selective deposition: each precursor on Si₀.₅Ge₀.₅(100)-(2×1), with one Cl on each dimer atom", "what_changes": "the precursor"}], "method": {"slab": "The slab was cut from the bulk crystal, with 7 atomic layers and an H-capped back. The lowest 2 layers and their H are held. For this record DFT relaxed all but the 32 held atoms of the slab's 80 (Ge₂₈Si₂₈H₁₆Cl₈), in a periodic cell of 11.07 by 11.07 Å at 90° (1.22 nm²) that is 27.5 Å high.", "dft": "Plane-wave PAW DFT, with a cutoff of 510 eV (around which the plane waves fade out), a 2×2 mesh of k-points shifted from Γ by 0.5 and 0.5 of a step, Gaussian smearing of 0.01 eV and a dipole correction. Each gas is one molecule in a box, at the same cutoff. Structures were converged on r²SCAN+rVV10's own forces, to 0.03 eV/Å unless a doubt says otherwise, by our optimiser, in which a learned potential only chooses the next point. Each energy is then a single point with a search for lower electronic states, magnetic ones included. The values in HSE06-D3(BJ), optB88-vdW, rev-vdW-DF2 and ωB97M-V are such single points on r²SCAN+rVV10's structures, and not those methods' own minima or saddles. ωB97M-V was run only where r²SCAN+rVV10 gives the slab a gap of over 1.2 eV in all the states concerned.", "search_for_poses": "Poses of the whole molecule were proposed by the learned potential PET-MAD-S 1.6.0 and another learned potential, from 208 starts and by brief heating. DFT relaxed 7 of the lowest. The bound state is the lowest that stayed whole, of those and of the reactions' own starts, and a lower one may exist.", "search_for_reactions": "The sorts of reaction were chosen by rule, from the molecule's groups and the face's sites. Each was searched with the potential PET-MAD (PET-MAD-S 1.6, learned from r²SCAN without spin), with D3(BJ) added, from many docked starts at a few sites of each kind and from the lowest poses, by climbing from half-made bonds and by driving them. A second search with a learned potential proposed further paths. DFT followed the likeliest paths of the likeliest sorts, going by their tops and by how firmly their products are held. A product is its own path's, and a lower one may lie at another site. A saddle has a negative curvature in DFT, and was followed down on both sides. No barrier was searched for between the gas, the bound state and a path's own start. A lower path, or another reaction altogether, may exist.", "warnings": "The optimiser's points go through the program's interface for dynamics, which can warn of a trajectory's energy whenever the search jumps to an unrelated structure. A real change of electronic state at a given structure shows against its single point, and is then listed as a doubt.", "states": "All of these are r²SCAN+rVV10's, unless a key names another method. An atom's number is its place in the cell, and a bonded neighbour is any atom within about 1.3 times the sum of the covalent radii, which at a saddle can be a mere contact. Energies count from the surface before the step, with any arriving gas far away. An imaginary wavenumber is from DFT's curvature along a direction that the optimiser's model gave, so its size is a lower limit. Bader's charges are left out where their basins were doubtful, and on a slab with covalent bonds between like atoms, where their signs can mislead. Löwdin's are on another scale, and are too positive by the electrons that their orbitals miss, as their mean shows. A slab's gap and edges are those of the whole thin slab at its k-points, surface states and underside included, so they aren't the material's own. Those points omit Γ, so they can overstate even the slab's gap, and serve only to compare states. Where a molecule has no bound empty level, its LUMO is a state of its box. The dipole is the whole cell's, and is positive where its positive end is on top. Lists of vibrations hold the other atoms still, and so can give a smaller imaginary one. Positions are those of the molecule and the atoms that hold it, with the vacuum along +z."}, "known_errors": ["This method's transition states missed our check against measurements: r²SCAN+rVV10 put 18 of 19, mostly of small molecules on silicon and metals, lower against the gas than experiments do, and was off by 0.38 eV on average (76% of their mean size, or 3.7 decades in a rate at 250 °C), and rev-vdW-DF2 by 0.30 eV (59%). A second check judged r²SCAN+rVV10's mean errors by pass marks that we fixed beforehand. Its measurements are mostly of small molecules, and its desorptions mostly of weakly bound ones, near 200 K. The 55 free-energy barriers to desorption from metals were 22% off, mostly too high, which passes, but is no better than guessing one value for all (rev-vdW-DF2 was 30% off, mostly too low, and misses). Without Au and Ag r²SCAN+rVV10's error is 32%, which would miss. The 31 on bare oxides and graphite were 18% off, which passes (rev-vdW-DF2 was 29% off, and misses). The 20 prefactors of desorption were 1.5 decades off, mostly too high, which only just passes, but is no better than guessing one value for all. The 16 free-energy barriers to a first reaction on metals were 26% off, mostly too low, which misses (rev-vdW-DF2 was 26% off, mostly too low, and misses). The 14 free-energy barriers to a layer's decomposition on metals were 51% off, mostly too high, which misses, and is no better than guessing one value for all (rev-vdW-DF2 was 50% off, and misses). The worst was four times too high, in a perfect layer that left its fragments no free site, and 3 more layers gave no value. The 10 chances that a precursor reacts at a collision were 4.2 decades off, too high in 8, which misses, and is no better than guessing one value for all (rev-vdW-DF2 was 4.0 decades off, too high in 8, and misses). About half of those references are our estimates from the dose that saturates a face, whereas the calculation is for its best site. The 12 chances that H₂ or CH₄ reacts at a collision with a metal were 1.6 decades off, too high in 12, which passes (rev-vdW-DF2 was 1.0 decades off, too high in 10, and passes). The 43 full layers' densities were 27% off, which misses. On metals the outcome was right for 42 of 43 molecules that react on heating, and 18 of 27 that leave whole, which misses. Another 5 of its slowest cases hadn't ended. No rate was checked for a precursor of Mo, Ru or Hf, on a native oxide, or for any precursor on a layer.", "In r²SCAN+rVV10, 39 bound states moved by 0.02 eV on average (1% of the binding), and by 0.2 eV at most. The tops of 34 fastest reactions moved by 0.11 eV (11% of the barrier): four were lower by 0.1 to 0.5 eV, and three were higher, the worst by 0.8 and 1.2 eV. Once a slower reaction's top fell by 0.5 eV, which made it the fastest. Both searches share their potentials and their rules for sites, so they can miss the same path.", "Outside the rates, energies are electronic ones, extrapolated to no smearing, with no zero-point, thermal or entropy terms and no spin–orbit coupling. They hold for this slab and coverage, and the slab's size wasn't varied for this case.", "The face is one ideal slab, without steps, defects or impurities other than any that its description names, and it carries one such molecule in each cell.", "These are calculated steps on ideal slabs, and no forecast of whether or where a film grows, even where the methods agree. A rule that we built on such steps called 22 of 50 published cases of selective deposition rightly (44%), where always saying “no selectivity” gets 25."], "doubts": ["The alloy is one random arrangement, with each layer half Ge and every dimer Si–Ge, whereas Ge gathers at a real face."], "binding": {"value": {"quantity": "adsorption energy, which is negative where it binds. With its sign turned it's the barrier to desorption, if none lies in the way of adsorption", "eV": {"r²SCAN+rVV10": -0.14, "HSE06-D3(BJ)": -0.19, "optB88-vdW": -0.2, "rev-vdW-DF2": -0.13, "ωB97M-V": -0.16}, "agreement": "The slab's 5 methods with dispersion agree on the sign, and span 0.07 eV, or 50% of r²SCAN+rVV10's value."}, "relaxed_poses_above_the_lowest_in_r²SCAN+rVV10_eV": "0.00, 0.00, 0.00, 0.00, 0.00, 0.00, 0.00. These are the relaxations' own energies, before any search for a lower magnetic state.", "held_by": "no bond or hydrogen bond, going by distances", "shortest_distances_Å": {"its Ge to the face's Cl": 3.67}, "states": {"the surface alone": {"bonded_neighbours_Å": {"Cl74": "Ge50 2.16", "Cl76": "Ge52 2.16"}, "loewdin_charges_e": {"Cl74": -0.22, "Cl76": -0.21, "mean of all atoms": 0.04}, "gap_eV": {"r²SCAN+rVV10": 1.48, "HSE06-D3(BJ)": 1.89}, "band_edges_from_the_vacuum_eV": {"r²SCAN+rVV10": {"highest_filled": -6.31, "lowest_empty": -4.83}, "HSE06-D3(BJ)": {"highest_filled": -6.61, "lowest_empty": -4.71}}, "dipole_e_Å": -0.9}, "the free molecule": {"bonded_neighbours_Å": {"Ge81": "H83 1.52, H85 1.52, H84 1.52, H82 1.52", "H85": "Ge81 1.52"}, "loewdin_charges_e": {"Ge81": 0.39, "H85": -0.04, "mean of all atoms": 0.04}, "homo_lumo_gap_eV": {"r²SCAN+rVV10": 8.5, "HSE06-D3(BJ)": 8.66}}, "the bound molecule": {"bonded_neighbours_Å": {"Cl74": "Ge50 2.16", "Cl76": "Ge52 2.16", "Ge81": "H84 1.52, H85 1.52, H82 1.52, H83 1.52", "H85": "Ge81 1.52"}, "loewdin_charges_e": {"Cl74": -0.21, "Cl76": -0.21, "Ge81": 0.37, "H85": -0.05, "mean of all atoms": 0.04}, "gap_eV": {"r²SCAN+rVV10": 1.48, "HSE06-D3(BJ)": 1.89}, "dipole_e_Å": -0.91}}, "vibrations": {"method": "r²SCAN+rVV10, harmonic, with imaginary wavenumbers written as negative", "moving_atoms": "H4Ge", "zero_point_energy_less_the_reactants_eV": 0.02, "wavenumbers_per_cm": [2178, 2172, 2167, 2156, 939, 938, 820, 819, 816, 110, 87, 69, 33, 21, 12]}, "positions_Å": "Ge50 8.81 7.78 15.08; Ge52 7.76 14.40 15.13; Cl74 8.25 8.30 17.11; Cl76 8.27 13.92 17.17; Ge81 8.18 10.45 20.08; H82 8.00 11.23 21.37; H83 6.92 9.64 19.80; H84 9.36 9.51 20.21; H85 8.41 11.42 18.93"}, "reactions": [{"sort": "a swap of its H for the face's Cl", "equation": "Cl* + GeH₄ → H* + GeH₃Cl", "reacting_bonds": {"where_the_path's_search_began": "in place of a Cl atom bonded to one Ge", "bonds_to_form": ["Ge81–Cl76", "H82–Ge52"], "bonds_to_break": ["Ge81–H82"], "bonds_free_to_break_or_stay": ["Cl76–Ge52"]}, "outcome": "Two saddles were found on the path. DFT relaxed another start at this site to a minimum with the by-product still adsorbed, and that gives the products on the surface. No way to it was joined.", "values": [{"quantity": "barrier, from the bound molecule to the highest saddle", "eV": {"r²SCAN+rVV10": 1.4, "HSE06-D3(BJ)": 1.35, "optB88-vdW": 1.28, "rev-vdW-DF2": 1.28}, "agreement": "The slab's 4 methods with dispersion span 0.12 eV, or 9% of r²SCAN+rVV10's value."}, {"quantity": "energy of the highest saddle, from the reactants apart", "eV": {"r²SCAN+rVV10": 1.26, "HSE06-D3(BJ)": 1.16, "optB88-vdW": 1.08, "rev-vdW-DF2": 1.14}, "agreement": "The slab's 4 methods with dispersion agree on the sign, and span 0.18 eV, or 14% of r²SCAN+rVV10's value."}, {"quantity": "reaction energy with all the products on the surface, from the reactants apart", "eV": {"r²SCAN+rVV10": -0.13, "HSE06-D3(BJ)": -0.17, "optB88-vdW": -0.14, "rev-vdW-DF2": -0.09}, "agreement": "The slab's 4 methods with dispersion agree on the sign, and span 0.08 eV, or 62% of r²SCAN+rVV10's value."}, {"quantity": "reaction energy with the by-product in the gas, from the reactants apart", "eV": {"r²SCAN+rVV10": 0.05, "HSE06-D3(BJ)": 0.07, "optB88-vdW": 0.11, "rev-vdW-DF2": 0.07}, "agreement": "The slab's 4 methods with dispersion agree on the sign, and span 0.06 eV, about a value near zero."}, {"quantity": "desorption energy of the by-product, which includes the surface's relaxation afterwards, with no barrier searched for", "eV": {"r²SCAN+rVV10": 0.18, "HSE06-D3(BJ)": 0.24, "optB88-vdW": 0.25, "rev-vdW-DF2": 0.16}, "agreement": "The slab's 4 methods with dispersion agree on the sign, and span 0.09 eV, or 50% of r²SCAN+rVV10's value."}], "states": [{"state": "the path's start", "is": "a minimum", "energy_eV": -0.14, "lengths_Å": {"Ge81–Cl76": 3.7, "H82–Ge52": 4.73, "Ge81–H82": 1.52, "Cl76–Ge52": 2.16}, "bonded_neighbours_Å": {"Ge52": "Cl76 2.16, Ge44 2.44, Ge45 2.45, Si49 2.47", "Cl76": "Ge52 2.16", "Ge81": "H82 1.52, H83 1.52, H85 1.52, H84 1.52", "H82": "Ge81 1.52"}, "loewdin_charges_e": {"Ge52": 0.29, "Cl76": -0.21, "Ge81": 0.37, "H82": -0.05, "mean of all atoms": 0.04}, "gap_eV": {"r²SCAN+rVV10": 1.48, "HSE06-D3(BJ)": 1.89}, "dipole_e_Å": -0.92}, {"state": "saddle 1", "is": "a saddle", "energy_eV": 1.02, "lengths_Å": {"Ge81–Cl76": 3.38, "H82–Ge52": 1.84, "Ge81–H82": 1.61, "Cl76–Ge52": 2.8}, "angles_deg": {"H82–Ge81–Cl76": 59, "Ge52–Cl76–Ge81": 66, "Ge81–H82–Ge52": 158, "Cl76–Ge52–H82": 74}, "imaginary_wavenumber_per_cm": 91, "bonded_neighbours_Å": {"Ge52": "H82 1.84, Ge45 2.42, Ge44 2.42, Si49 2.49", "Cl76": "Si55 2.62", "Ge81": "H85 1.51, H83 1.51, H84 1.52, H82 1.61", "H82": "Ge81 1.61, Ge52 1.84"}, "loewdin_charges_e": {"Ge52": 0.26, "Cl76": -0.45, "Ge81": 0.54, "H82": -0.09, "mean of all atoms": 0.04}, "gap_eV": {"r²SCAN+rVV10": 1.17, "HSE06-D3(BJ)": 1.61}, "dipole_e_Å": -0.47, "other_bonds_since_the_reactants": "Si55–Cl76 formed"}, {"state": "intermediate 1", "is": "a minimum", "energy_eV": 1.0, "lengths_Å": {"Ge81–Cl76": 3.38, "H82–Ge52": 1.8, "Ge81–H82": 1.62, "Cl76–Ge52": 3.02}, "other_bonds_since_the_reactants": "Si55–Cl76 formed"}, {"state": "saddle 2", "is": "a saddle", "energy_eV": 1.26, "lengths_Å": {"Ge81–Cl76": 2.64, "H82–Ge52": 1.63, "Ge81–H82": 1.82, "Cl76–Ge52": 2.96}, "angles_deg": {"H82–Ge81–Cl76": 70, "Ge52–Cl76–Ge81": 74, "Ge81–H82–Ge52": 153, "Cl76–Ge52–H82": 63}, "imaginary_wavenumber_per_cm": 212, "bonded_neighbours_Å": {"Ge52": "H82 1.63, Ge44 2.43, Ge45 2.43, Si49 2.44", "Cl76": "Ge81 2.64, Si55 2.69", "Ge81": "H85 1.51, H83 1.51, H84 1.54, H82 1.82, Cl76 2.64", "H82": "Ge52 1.63, Ge81 1.82"}, "loewdin_charges_e": {"Ge52": 0.2, "Cl76": -0.4, "Ge81": 0.61, "H82": -0.08, "mean of all atoms": 0.04}, "gap_eV": {"r²SCAN+rVV10": 1.37, "HSE06-D3(BJ)": 1.82}, "dipole_e_Å": -0.47, "other_bonds_since_the_reactants": "Si55–Cl76 formed"}, {"state": "the path's end", "is": "a minimum", "energy_eV": 0.02, "lengths_Å": {"Ge81–Cl76": 2.18, "H82–Ge52": 1.53, "Ge81–H82": 3.11, "Cl76–Ge52": 3.46}, "bonded_neighbours_Å": {"Ge52": "H82 1.53, Si49 2.43, Ge44 2.44, Ge45 2.44", "Cl76": "Ge81 2.18", "Ge81": "H85 1.52, H83 1.52, H84 1.52, Cl76 2.18", "H82": "Ge52 1.53"}, "loewdin_charges_e": {"Ge52": 0.1, "Cl76": -0.27, "Ge81": 0.61, "H82": -0.01, "mean of all atoms": 0.04}, "gap_eV": {"r²SCAN+rVV10": 1.52, "HSE06-D3(BJ)": 1.93}, "dipole_e_Å": -0.42}, {"state": "the surface after the step", "is": "a minimum", "lengths_Å": {"H82–Ge52": 1.53}, "bonded_neighbours_Å": {"Ge52": "H82 1.53, Ge44 2.44, Ge45 2.45, Si49 2.45", "H82": "Ge52 1.53"}, "loewdin_charges_e": {"Ge52": 0.09, "H82": 0.02, "mean of all atoms": 0.04}, "gap_eV": {"r²SCAN+rVV10": 1.51, "HSE06-D3(BJ)": 1.92}, "band_edges_from_the_vacuum_eV": {"r²SCAN+rVV10": {"highest_filled": -6.19, "lowest_empty": -4.68}, "HSE06-D3(BJ)": {"highest_filled": -6.48, "lowest_empty": -4.56}}, "dipole_e_Å": -0.8}, {"state": "the leaving gas", "is": "a molecule of GeH₃Cl", "lengths_Å": {"Ge81–Cl76": 2.15}, "bonded_neighbours_Å": {"Cl76": "Ge81 2.15", "Ge81": "H84 1.52, H83 1.52, H85 1.52, Cl76 2.15"}, "loewdin_charges_e": {"Cl76": -0.29, "Ge81": 0.65, "mean of all atoms": 0.05}, "homo_lumo_gap_eV": {"r²SCAN+rVV10": 6.65, "HSE06-D3(BJ)": 7.32}}, {"state": "the products together on the surface", "bonded_neighbours_Å": {"Ge52": "H82 1.53, Ge44 2.44, Ge45 2.45, Si49 2.45", "Cl76": "Ge81 2.16", "Ge81": "H84 1.52, H83 1.52, H85 1.52, Cl76 2.16", "H82": "Ge52 1.53"}, "loewdin_charges_e": {"Ge52": 0.09, "Cl76": -0.28, "Ge81": 0.63, "H82": 0.01, "mean of all atoms": 0.04}, "gap_eV": {"r²SCAN+rVV10": 1.51, "HSE06-D3(BJ)": 1.92}, "dipole_e_Å": -0.88}], "vibrations_at_its_top": {"method": "r²SCAN+rVV10, harmonic, with imaginary wavenumbers written as negative", "moving_atoms": "H4ClGeSi", "zero_point_energy_less_the_reactants_eV": 0.0, "wavenumbers_per_cm": [2231, 2194, 2091, 1660, 901, 847, 806, 749, 609, 516, 447, 398, 360, 265, 191, 170, 117, 57, 44, 34, -209]}, "positions_Å": {"saddle 2": "Ge44 6.82 1.41 13.91; Ge45 9.64 4.25 13.81; Si49 6.00 5.13 15.10; Ge52 7.71 3.39 15.01; Si55 11.61 -0.52 15.23; Cl76 9.79 1.40 15.70; Ge81 8.92 2.40 17.98; H82 8.05 3.20 16.59; H83 8.21 1.09 18.19; H84 8.21 3.56 18.70; H85 10.41 2.47 18.24", "the surface after the step": "Ge44 6.85 1.44 13.93; Ge45 9.63 4.22 13.86; Si49 6.07 5.07 15.12; Ge52 7.78 3.32 15.18; H82 8.18 2.98 16.62"}}, {"sort": "scission of its Ge–H bond", "equation": "GeH₄ → GeH₃* + H*", "reacting_bonds": {"where_the_path's_search_began": "with the molecule's Ge brought to a Si atom bonded to one Cl, two Ge and one Si, and its H to a Ge atom bonded to one Cl, two Ge and one Si, across the bond between those", "bonds_to_form": ["Ge81–Si49", "H82–Ge52"], "bonds_to_break": ["Ge81–H82"], "bonds_free_to_break_or_stay": ["Si49–Ge52"]}, "outcome": "One saddle was found on the path.", "values": [{"quantity": "barrier, from the bound molecule to the highest saddle", "eV": {"r²SCAN+rVV10": 1.79, "HSE06-D3(BJ)": 1.78, "optB88-vdW": 1.66, "rev-vdW-DF2": 1.64, "ωB97M-V": 2.03}, "agreement": "The slab's 5 methods with dispersion span 0.39 eV, or 22% of r²SCAN+rVV10's value."}, {"quantity": "energy of the highest saddle, from the reactants apart", "eV": {"r²SCAN+rVV10": 1.65, "HSE06-D3(BJ)": 1.59, "optB88-vdW": 1.46, "rev-vdW-DF2": 1.51, "ωB97M-V": 1.87}, "agreement": "The slab's 5 methods with dispersion agree on the sign, and span 0.41 eV, or 25% of r²SCAN+rVV10's value."}, {"quantity": "reaction energy with all the products on the surface, from the reactants apart", "eV": {"r²SCAN+rVV10": 0.32, "HSE06-D3(BJ)": 0.19, "optB88-vdW": 0.3, "rev-vdW-DF2": 0.37, "ωB97M-V": 0.22}, "agreement": "The slab's 5 methods with dispersion agree on the sign, and span 0.18 eV, or 56% of r²SCAN+rVV10's value."}], "states": [{"state": "the saddle", "is": "a saddle", "energy_eV": 1.65, "lengths_Å": {"Ge81–Si49": 2.78, "H82–Ge52": 2.04, "Ge81–H82": 1.95, "Si49–Ge52": 3.01}, "angles_deg": {"H82–Ge81–Si49": 34, "Ge52–Si49–Ge81": 82, "Ge81–H82–Ge52": 145, "Si49–Ge52–H82": 30}, "imaginary_wavenumber_per_cm": 871, "bonded_neighbours_Å": {"Si49": "H82 1.61, Cl73 2.12, Si42 2.36, Ge41 2.39, Ge81 2.78", "Ge52": "Cl76 2.20, Ge44 2.44, Ge45 2.44", "Ge81": "H84 1.51, H85 1.52, H83 1.52, H82 1.95, Si49 2.78", "H82": "Si49 1.61, Ge81 1.95"}, "loewdin_charges_e": {"Si49": 0.48, "Ge52": 0.18, "Ge81": 0.41, "H82": 0.02, "mean of all atoms": 0.04}, "gap_eV": {"r²SCAN+rVV10": 1.5, "HSE06-D3(BJ)": 1.85}, "dipole_e_Å": -0.57}, {"state": "the path's end", "is": "a minimum", "energy_eV": 0.32, "lengths_Å": {"Ge81–Si49": 2.4, "H82–Ge52": 1.56, "Ge81–H82": 2.65, "Si49–Ge52": 3.6}, "bonded_neighbours_Å": {"Si49": "Cl73 2.09, Si42 2.37, Ge81 2.40, Ge41 2.42", "Ge52": "H82 1.56, Cl76 2.15, Ge44 2.41, Ge45 2.42", "Ge81": "H85 1.52, H84 1.52, H83 1.52, Si49 2.40", "H82": "Ge52 1.56"}, "loewdin_charges_e": {"Si49": 0.36, "Ge52": 0.41, "Ge81": 0.29, "H82": -0.1, "mean of all atoms": 0.04}, "gap_eV": {"r²SCAN+rVV10": 1.55, "HSE06-D3(BJ)": 1.96}, "dipole_e_Å": -0.75}]}], "rates": {"about": "Rates are by transition-state theory, from each named method's energies on r²SCAN+rVV10's structures, with a value for each temperature. The spread is the range of the methods' logarithms. rev-vdW-DF2 and optB88-vdW are close kin, so their agreement shows little. Gases are ideal, with their translation, rigid rotation, symmetry number and spin. Calculated vibrations are r²SCAN+rVV10's harmonic ones, of the whole molecule and of the surface's light atoms that it engages. A small imaginary one counts as real, and any under 50 cm⁻¹ is raised to that. Estimated vibrations come from a rule of ours, which turns a gas's rigid motions into soft vibrations and is fitted to calculated ones, so their prefactors are only typical ones. On 919 calculated states, most of them outside that fit, it misses the free energy's thermal part by 12% on average (about 13-fold in a rate at 280 °C), and by far more with bulky ligands, so it's shifted to match a like calculated state where there is one. Every site is taken to cover 0.2 nm², to match the calculated one, to ignore its neighbours and to trap each molecule that strikes it while it's empty. Desorption follows from that by detailed balance. “At once” marks a constant over kT/h, about 10¹³ s⁻¹, where this theory fails and no spread is given. A reaction's rate is how fast an unreacted site is converted for good, if that were its only reaction. A product can fall back until its by-product leaves, or until a further step uses it up, which is assumed to take a second. Only the time that a site spends unreacted is counted, so a rate can exceed that step's. The rate includes the wait for a molecule, so it can't exceed the collisions, and methods that all reach that limit may still differ on the barrier. Tunnelling, other conformers and a weakly bound molecule's free gliding are left out, so the spread isn't the whole error. These are single steps on an ideal face, and not rates of growth.", "celsius": [150, 250, 350, 450], "gas_pressure_Pa": 10, "log10_collisions_with_a_site_per_second": [4.5, 4.4, 4.4, 4.3], "the_whole_molecule": {"vibrations": "calculated", "entropy_of_adsorption_J_per_mol_K_at_250_C_and_1_bar": -97, "desorption": {"log10_prefactor_per_second_at_250_C": 13.3, "arrhenius_activation_energy_eV_at_250_C": {"r²SCAN+rVV10": 0.03, "optB88-vdW": 0.08, "HSE06-D3(BJ)": 0.07, "ωB97M-V": 0.05}, "log10_rate_constant_per_second": {"r²SCAN+rVV10": [12.9, 13.0, 13.0, 13.0], "rev-vdW-DF2": ["at once", "at once", 13.1, 13.1], "optB88-vdW": [12.3, 12.5, 12.6, 12.6], "HSE06-D3(BJ)": [12.4, 12.6, 12.7, 12.7], "ωB97M-V": [12.7, 12.8, 12.9, 12.9], "spread": [null, null, 0.5, 0.5]}}, "log10_share_of_sites_taken_if_it_did_not_react": {"r²SCAN+rVV10": [-8.4, -8.6, -8.6, -8.7], "rev-vdW-DF2": [-8.6, -8.7, -8.7, -8.7], "optB88-vdW": [-7.8, -8.1, -8.2, -8.3], "HSE06-D3(BJ)": [-7.9, -8.1, -8.3, -8.4], "ωB97M-V": [-8.2, -8.4, -8.5, -8.5], "spread": [0.8, 0.6, 0.5, 0.4]}}, "reactions": [{"equation": "Cl* + GeH₄ → H* + GeH₃Cl", "vibrations": "calculated", "over_its_transition_state_from_the_bound_molecule": {"log10_prefactor_per_second_at_250_C": 11.0, "arrhenius_activation_energy_eV_at_250_C": {"r²SCAN+rVV10": 1.36, "rev-vdW-DF2": 1.24, "optB88-vdW": 1.24, "HSE06-D3(BJ)": 1.31}, "log10_rate_constant_per_second": {"r²SCAN+rVV10": [-5.3, -2.2, -0.1, 1.5], "rev-vdW-DF2": [-3.8, -0.9, 1.0, 2.4], "optB88-vdW": [-3.8, -1.0, 0.9, 2.3], "HSE06-D3(BJ)": [-4.6, -1.6, 0.4, 1.9], "spread": [1.5, 1.3, 1.1, 0.9]}}, "log10_reverse_rate_constant_per_second": {"r²SCAN+rVV10": [-4.1, -1.0, 1.1, 2.6], "rev-vdW-DF2": [-2.2, 0.5, 2.4, 3.7], "optB88-vdW": [-2.1, 0.6, 2.5, 3.8], "HSE06-D3(BJ)": [-3.3, -0.4, 1.6, 3.1], "spread": [2.0, 1.6, 1.4, 1.2]}, "desorption_of_its_by_product": "at once", "log10_chance_that_a_colliding_molecule_reacts_before_it_leaves": {"r²SCAN+rVV10": [-18.2, -15.1, -13.1, -11.5], "rev-vdW-DF2": [-16.8, -14.0, -12.1, -10.7], "optB88-vdW": [-16.1, -13.5, -11.7, -10.3], "HSE06-D3(BJ)": [-17.0, -14.2, -12.3, -10.8], "spread": [2.1, 1.6, 1.4, 1.2]}, "log10_rate_per_site_per_second_if_it_were_the_only_reaction": {"r²SCAN+rVV10": [-13.7, -10.7, -8.7, -7.2], "rev-vdW-DF2": [-12.3, -9.6, -7.8, -6.4], "optB88-vdW": [-11.6, -9.0, -7.3, -6.0], "HSE06-D3(BJ)": [-12.5, -9.8, -7.9, -6.5], "spread": [2.1, 1.7, 1.4, 1.2]}}, {"equation": "GeH₄ → GeH₃* + H*", "note": "By r²SCAN+rVV10 at 250 °C its product mostly falls back, so its rate rests on the assumed further step, and would be higher if that is quicker.", "vibrations": "calculated and estimated", "over_its_transition_state_from_the_bound_molecule": {"log10_prefactor_per_second_at_250_C": 11.0, "log10_rate_constant_per_second": {"r²SCAN+rVV10": [-9.9, -5.9, -3.2, -1.2], "rev-vdW-DF2": [-8.1, -4.5, -2.0, -0.2], "optB88-vdW": [-8.3, -4.6, -2.1, -0.3], "HSE06-D3(BJ)": [-9.7, -5.8, -3.1, -1.1], "ωB97M-V": [-12.8, -8.2, -5.1, -2.9], "spread": [4.7, 3.7, 3.1, 2.7]}}, "log10_rate_per_site_per_second_if_it_were_the_only_reaction": {"r²SCAN+rVV10": [-18.3, -15.4, -14.9, -14.5], "rev-vdW-DF2": [-17.0, -15.8, -15.2, -14.8], "optB88-vdW": [-16.3, -15.1, -14.6, -14.3], "HSE06-D3(BJ)": [-17.6, -14.3, -13.8, -13.5], "ωB97M-V": [-21.0, -16.6, -14.2, -13.7], "spread": [4.7, 2.3, 1.4, 1.3]}}]}, "run_times": ["placing of the adsorbate's starts, by geometry alone: 2 s on 4 vCPUs (AMD EPYC).", "relaxations with a learned potential, and not DFT, 2 runs (85 atoms): 1 to 14 s each on one shared H100.", "anneals by molecular dynamics, and relaxations with a learned potential, and not DFT, 3 runs (80 to 85 atoms): 27 to 40 s each on one shared H100.", "search for poses with the learned potential PET-MAD-S 1.6.0 and D3 (85 atoms): 706 s on 16 vCPUs (Intel Xeon).", "r²SCAN+rVV10 relaxation, with the learned potential PET-MAD choosing the steps, 13 runs (80 to 85 atoms): 34 to 243 s each on 16 vCPUs (AMD EPYC, Intel Xeon).", "r²SCAN+rVV10 single point, with a search for lower electronic states, 15 runs (80 to 85 atoms): 78 to 238 s each on 16 vCPUs (AMD EPYC, Intel Xeon).", "r²SCAN+rVV10 relaxation of a molecule in the DFT code, with the learned potential PET-MAD choosing the steps, 2 runs (5 atoms): 23 to 83 s each on 8 vCPUs (AMD EPYC, Intel Xeon).", "r²SCAN+rVV10 single point of a molecule in the DFT code, with a search for lower electronic states, 2 runs (5 atoms): 32 to 87 s each on 8 vCPUs (AMD EPYC, Intel Xeon).", "search for the step's paths with the learned potential PET-MAD and D3(BJ), 2 runs (85 atoms): 855 to 3,037 s each on 16 vCPUs (AMD EPYC).", "first guesses at the step's saddles with the learned potential PET-MAD and D3(BJ), 2 runs (85 atoms): 201 to 336 s each on 16 vCPUs (AMD EPYC).", "searches for saddles and their ends with a learned potential, and not DFT, 6 runs (85 atoms): 6 to 268 s each on one shared H100.", "turning groups about their bonds, with no energies, 2 runs: 3 s each on 4 vCPUs (AMD EPYC).", "checks of the proposed structures with the learned potential PET-MAD and D3(BJ), 2 runs (85 atoms): 40 to 92 s each on 8 vCPUs (AMD EPYC).", "r²SCAN+rVV10 search for saddles and their ends in the DFT code, with the learned potential PET-MAD choosing the steps, 2 runs (85 atoms): 1,307 to 2,043 s each on 32 vCPUs (Intel Xeon).", "rev-vdW-DF2 single point of a molecule in the DFT code, with a search for lower electronic states, 2 runs (5 atoms): 31 to 65 s each on 8 vCPUs (Intel Xeon).", "optB88-vdW single point of a molecule in the DFT code, with a search for lower electronic states, 2 runs (5 atoms): 15 to 32 s each on 8 vCPUs (AMD EPYC, Intel Xeon).", "HSE06-D3(BJ) single point of a molecule in the DFT code, with a search for lower electronic states, 2 runs (5 atoms): 35 to 83 s each on 8 vCPUs (Intel Xeon).", "rev-vdW-DF2 single point, with a search for lower electronic states, 3 runs (80 to 85 atoms): 61 to 163 s each on 16 vCPUs (AMD EPYC, Intel Xeon).", "optB88-vdW single point, with a search for lower electronic states, 3 runs (80 to 85 atoms): 59 to 67 s each on 16 vCPUs (AMD EPYC).", "HSE06-D3(BJ) single point, with a search for lower electronic states, 3 runs (80 to 85 atoms): 390 to 441 s each on 16 vCPUs (AMD EPYC).", "rev-vdW-DF2 single points on 5 structures in the DFT code, with a search for lower electronic states (85 atoms): 446 s on 16 vCPUs (Intel Xeon).", "optB88-vdW single points on 5 structures in the DFT code, with a search for lower electronic states (85 atoms): 1,039 s on 16 vCPUs (Intel Xeon).", "HSE06-D3(BJ) single points on 5 structures in the DFT code, with a search for lower electronic states (85 atoms): 1,907 s on 16 vCPUs (AMD EPYC).", "ωB97M-V single point of a molecule in the DFT code, with a search for lower electronic states (5 atoms): 119 s on 8 vCPUs (Intel Xeon).", "ωB97M-V single point, with a search for lower electronic states, 3 runs (80 to 85 atoms): 2,289 to 2,537 s each on 16 vCPUs (AMD EPYC, Intel Xeon).", "rev-vdW-DF2 single points on 3 structures in the DFT code, with a search for lower electronic states (85 atoms): 371 s on 16 vCPUs (Intel Xeon).", "optB88-vdW single points on 3 structures in the DFT code, with a search for lower electronic states (85 atoms): 511 s on 16 vCPUs (Intel Xeon).", "HSE06-D3(BJ) single points on 3 structures in the DFT code, with a search for lower electronic states (85 atoms): 1,465 s on 16 vCPUs (AMD EPYC).", "ωB97M-V single points on 3 structures in the DFT code, with a search for lower electronic states (85 atoms): 16,850 s on 16 vCPUs (Intel Xeon).", "r²SCAN+rVV10 force constants by finite differences in the DFT code, 7 runs (80 to 85 atoms): 89 to 1,392 s each on 16 vCPUs (AMD EPYC, Intel Xeon).", "r²SCAN+rVV10 force constants by finite differences in the DFT code, 2 runs (5 atoms): 411 to 442 s each on 8 vCPUs (Intel Xeon)."]}